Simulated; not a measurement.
{"formula": "RbBa2OsO6", "space_group": "P2_1/c", "property": "electric field gradients and quadrupole couplings", "method": {"name": "r²SCAN", "program": "dft", "known_error": "These runs use the DFT code's usual PAW data, as the ground state did."}, "notes": ["The gradients are for atoms at rest. Vzz is the tensor's principal value of largest size. A coupling is the size of eQVzz/h, for the isotope's tabulated quadrupole moment Q (Stone, IAEA, INDC(NDS)-0833, 2021). A site's number counts its element's sites in the structure's order.", "Spin–orbit coupling is left out, which can move the gradients at and beside Os. In our tests it moved some heavy elements' by next to nothing, and Bi's in Bi₂Se₃ by over half.", "We haven't compared a gradient at Os with measurement, so the known error doesn't cover it.", "The gradients are those of the magnetic state, whose order, uneven filling of the orbitals or slight distortion can give a site a gradient or an asymmetry that the structure's symmetry forbids. Where it makes a site's atoms differ, the largest is given. An NQR line leaves out the hyperfine field of that order, which would split it.", "The gradient at Os depends on how its open d shell is filled, which spin–orbit coupling, left out here, can change. In our tests on four salts of Fe with nearly degenerate d orbitals, the splittings were mostly 1.6 to 3 times too large.", "The remaining notes are on the crystal's structure and ground state.", "Without a U, r²SCAN can turn an insulating oxide or halide with moments into a metal.", "The magnetic orders were compared without spin–orbit coupling, which is strong on Os, and can change which is lowest.", "r²SCAN can give a metal moments that are too large, or that the real one lacks, and can choose the wrong order."], "caution": "Some of these results are doubtful; see the notes after them.", "values": {"sites": {"Rb": {"Vzz_1e21_V_per_m2": -3.59, "asymmetry": 0.87, "isotope": "87Rb", "quadrupole_coupling_size_MHz": 11.6, "highest_NQR_line_MHz": 6.49}, "Ba": {"Vzz_1e21_V_per_m2": -9.77, "asymmetry": 0.86, "isotope": "137Ba", "quadrupole_coupling_size_MHz": 55.8, "highest_NQR_line_MHz": 31.1}, "Os": {"Vzz_1e21_V_per_m2": 20.4, "asymmetry": 0.43, "Vzz_axis": "at 20° to its shortest bond (to O)", "isotope": "189Os", "quadrupole_coupling_size_MHz": 424, "highest_NQR_line_MHz": 218}, "O1": {"Vzz_1e21_V_per_m2": 1.25, "asymmetry": 0.81, "isotope": "17O", "quadrupole_coupling_size_MHz": 0.772, "highest_NQR_line_MHz": 0.211}, "O2": {"Vzz_1e21_V_per_m2": -4.99, "asymmetry": 0.65, "isotope": "17O", "quadrupole_coupling_size_MHz": 3.09, "highest_NQR_line_MHz": 0.867}, "O3": {"Vzz_1e21_V_per_m2": -4.79, "asymmetry": 0.7, "isotope": "17O", "quadrupole_coupling_size_MHz": 2.96, "highest_NQR_line_MHz": 0.824}}}, "structure": {"cell": {"a": 5.988, "b": 6.521, "c": 10.59, "beta": 124.01}, "sites": [["Rb", "2a", 0, 0, 0], ["Ba", "4e", 0.2295, 0.0547, 0.7441], ["Os", "2d", 0.5, 0, 0.5], ["O", "4e", 0.2086, 0.1517, 0.466], ["O", "4e", 0.2786, 0.7393, 0.923], ["O", "4e", 0.4036, 0.0659, 0.3003]], "relaxed_in": "r²SCAN", "starting_structure": "a calculated one from the Alexandria database"}, "ground_state": {"method": "r²SCAN", "program": "dft", "energy_above_hull_meV_per_atom": 37, "magnetic_order": "ferromagnetic", "kind_of_order_is_decided_in_this_method": false}, "notes_on_the_results": {"notes": ["By Löwdin's projections in the DFT code, Os's d orbitals hold 5.45 electrons, and dxy + dx²−y² − (dxz + dyz)/2 − dz² is +0.34, with z along the axis of Vzz. These counts move charge from anions to cations, so they compare only between sites with like neighbours, and to about 0.03 electron. A positive imbalance makes Vzz more positive, but uneven p orbitals, which aren't counted, often outweigh it.", "At Rb, Ba, O1, O2 and O3, a coarser mesh of k-points may change the gradient by up to a quarter, or by 0.04 × 10²¹ V/m² where it is small.", "Where the asymmetry is near 1, Vzz's sign and axis say little.", "The remaining notes are on the crystal's structure and ground state.", "The magnetic order is undecided, since the lowest states are too close to rank with confidence."]}, "run_times": {"this_property": ["r²SCAN single point with electric field gradients (20 atoms, 560 k-points, spin-polarised): 2.0 min on 16 vCPUs (Intel Xeon).", "r²SCAN single point with electric field gradients on a coarser k-mesh as a check (20 atoms, 294 k-points, spin-polarised): 3.9 min on 16 vCPUs (Intel Xeon).", "r²SCAN single point (20 atoms, 288 k-points, spin-polarised): 2.8 min on 16 vCPUs (Intel Xeon).", "Together these used 2.3 vCPU-hours."]}}